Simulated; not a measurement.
{"formula": "Sc2HfIr3", "space_group": "Cmmm", "property": "relaxed structure and formation energy", "method": {"name": "r²SCAN", "program": "our DFT code", "known_error": "On alloys and other crystals with few anions or none in our tests, it missed measured formation enthalpies by 0.05 eV per atom and volumes by 1.5% on average. Its competing phases and elements may have used any of our builds. Put on one zero, their energies agreed within 0.13 meV per atom in nine of ten, but about one magnetic run in fifty ended in another state."}, "notes": ["A learned potential took the relaxation's first steps, and DFT finished it. No distortion of lower symmetry was looked for, except any that an order of spins or orbitals brings, so the crystal may be unstable against one.", "The values with spin–orbit coupling rest on a further run, with no atom moved. All the others leave it out. In our tests on six compounds, our DFT code and VASP differed by 0.01 eV per atom on average in the coupling's effect on the formation energy.", "The hull is built from a list of measured and predicted phases of these elements, in the same method. Most of those were relaxed by a learned potential and then loosely by DFT, which in a few left the potential's cell as it was.", "In our tests the cohesive energies of 22 transition metals missed by 0.4 eV per atom on average, and a compound carries its elements' errors in proportion.", "The states at the Fermi level are averaged over about 0.1 eV.", "A label such as Ir1 counts that element's sites, in the structure's order.", "The formation energy is relative to hcp Sc (ferromagnetic in r²SCAN, unlike the real metal; the moments lower that metal by about 40 meV per Sc atom), hcp Hf and fcc Ir."], "structure": {"cell": {"a": 4.439, "b": 13.298, "c": 3.434}, "sites": [["Sc", "4i", 0, 0.3314, 0], ["Hf", "2a", 0, 0, 0], ["Ir", "2c", 0.5, 0, 0.5], ["Ir", "4j", 0, 0.1644, 0.5]], "relaxed_in": "r²SCAN", "before_relaxation": {"source": "a calculated one from the Alexandria database", "space_group": "Cmmm", "cell": {"a": 4.46, "b": 13.349, "c": 3.457}, "sites": [["Sc", "4i", 0, 0.3316, 0], ["Hf", "2a", 0, 0, 0], ["Ir", "2c", 0.5, 0, 0.5], ["Ir", "4j", 0, 0.1644, 0.5]]}}, "values": {"formation_energy_eV_per_atom": -1.088, "energy_above_hull_meV_per_atom": 11, "cohesive_energy_eV_per_atom": 7.05, "band_gap_eV": 0.0, "states_at_fermi_level_per_eV_per_atom": 0.3, "unenhanced_sommerfeld_coefficient_mJ_per_K2_per_mol_of_atoms": 0.71, "density_g_per_cm3": 13.85, "volume_Å3_per_atom": 16.89, "magnetic_order": "none", "formation_energy_with_spin_orbit_eV_per_atom": -1.075, "band_gap_with_spin_orbit_eV": 0.0, "states_at_fermi_level_with_spin_orbit_per_eV_per_atom": 0.29, "dimensions_of_bonding": 3, "is_polar": false, "nearest_neighbours_Å": {"Hf–Ir": 2.78, "Sc–Ir": 2.81}, "neighbours": {"Sc": "8 Ir (6 at 2.81 and 2 at 2.82 Å), 4 Sc (2 at 3.10 and 2 at 3.43 Å) and 2 Hf at 3.16 Å", "Hf": "8 Ir (4 at 2.78 and 4 at 2.81 Å), 4 Sc at 3.16 Å and 2 Hf at 3.43 Å", "Ir1": "4 Hf at 2.81 Å, 4 Sc at 2.82 Å and 4 Ir at 3.12 Å", "Ir2": "2 Hf at 2.78 Å, 6 Sc at 2.81 Å and 4 Ir (2 at 3.12 and 2 at 3.18 Å)"}, "lowest_mixture_of_other_formulas": [{"formula": "ScIr", "space_group": "Pm-3m", "share_of_atoms": 0.667, "formation_energy_eV_per_atom": -1.122, "structure_is_from": "the Materials Project"}, {"formula": "HfIr", "space_group": "Cmcm", "share_of_atoms": 0.333, "formation_energy_eV_per_atom": -1.053, "structure_is_by_analogy": true}], "energy_above_that_mixture_meV_per_atom": 11}, "notes_on_the_results": {"notes": ["Another structure of this formula, one from Alexandria in space group P4/mmm, lies 7 meV per atom above the crystal.", "The relaxed crystal is itself among the listed phases, one from Alexandria.", "No lower state came from starting with parallel spins."]}, "run_times": {"relaxation_and_ground_state": ["The learned potential PET-MAD, first guess at the structure, which DFT may not use (6 atoms): 12 s on 4 vCPUs (AMD EPYC).", "Our DFT code, r²SCAN single point, 5 runs (6 atoms): from 9 s (320 k-points, light settings) to 17 s (864 k-points) on 4 vCPUs (AMD EPYC), summing to 65 s.", "Our DFT code, r²SCAN relaxation (6 atoms, 384 k-points, 5 steps): 19 s on 4 vCPUs (AMD EPYC).", "Our DFT code, r²SCAN relaxation (6 atoms, 864 k-points, 4 steps): 12 s on 16 vCPUs (AMD EPYC).", "Our DFT code, r²SCAN single point with band energies (6 atoms, 432 k-points, bands at 358 k-points): 9 s on 16 vCPUs (AMD EPYC).", "Our DFT code, r²SCAN single point with density of states (6 atoms, 243 k-points, 1,944-point k-mesh for the density of states): 15 s on 4 vCPUs (AMD EPYC).", "Our DFT code, r²SCAN+SOC single point with density of states (6 atoms, 243 k-points, 1,944-point k-mesh for the density of states): 21 s on 16 vCPUs (AMD EPYC).", "Together these used 19 vCPU-minutes."]}}